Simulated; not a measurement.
{"formula": "TiCrAl6", "space_group": "P4/mmm", "property": "surface energy and work function", "of": {"face": "(1 0 0)", "terminations": ["TiAl3, with CrAl3 at 1.91 Å beneath it as cut", "CrAl3, with TiAl3 at 1.91 Å beneath it as cut"]}, "method": {"name": "r²SCAN on a slab", "program": "dft", "known_error": "In our r²SCAN tests on four faces of Fe and Ni, work functions were 0.25 to 1.0 eV too low, and Fe's mean surface energy matched measurement; other magnets' are untested."}, "notes": ["The slab was started in the crystal's magnetic order, and no other was tried at the face.", "The surface stress is rough: in our test on one face of a metal, it went from 0.8 to 1.9 N/m with the mesh and the thickness.", "The moments are sizes, for each element's outermost atoms, however deep those lie. Each is within a sphere whose radius is about 0.4 of its atom's shortest bond, so a change in that bond at the face changes the value by that alone.", "The slab's two sides differ, so its energy and stress are their means, and any pair of numbers is in the order of the terminations.", "The slab is bare and stoichiometric. A learned potential (PET-OMat) chose its cut and starting positions, from which r²SCAN relaxed it, with its middle held. A reconstruction may have been missed, and no other thickness was tried.", "The remaining notes are on the crystal's structure and ground state.", "r²SCAN puts the magnetic metals Cr, Fe and Co too low in energy beside many of their compounds, so one that has been made can seem unstable, most of all where that element is among its competing phases.", "r²SCAN can give a metal moments that are too large, or that the real one lacks, and can choose the wrong order."], "structure": {"cell": {"a": 3.821, "c": 8.29}, "sites": [["Ti", "1a", 0, 0, 0], ["Cr", "1d", 0.5, 0.5, 0.5], ["Al", "1b", 0, 0, 0.5], ["Al", "1c", 0.5, 0.5, 0], ["Al", "4i", 0, 0.5, 0.2553]], "relaxed_in": "r²SCAN", "starting_structure": "a guess, made by putting other elements into another crystal's structure, and relaxing or resizing it with learned potentials", "slab": {"atoms": 48, "thickness_A": 11.5, "surface_cell": {"a": 3.82, "b": 16.58, "gamma": 90.0}}}, "values": {"mean_surface_energy_J_per_m2": 1.82, "work_function_eV": [4.38, 4.59], "mean_tensile_surface_stress_averaged_over_directions_N_per_m": 1.9, "outer_atoms_move_out_from_slab_middle_A": [{"Ti": 0.0, "Al": 0.01}, {"Cr": 0.02, "Al": 0.06}], "moment_within_spheres_of_topmost_atoms_μB": [{"Cr": 2.74}, {"Cr": 3.45}], "their_moment_within_spheres_in_the_crystal_μB": [{"Cr": 2.68}, {"Cr": 2.68}]}, "ground_state": {"method": "r²SCAN", "program": "dft", "energy_above_hull_meV_per_atom": 9, "magnetic_order": "antiferromagnetic"}, "notes_on_the_results": {"notes": ["The cut breaks 25.3 Al–Al (2.70 to 2.85 Å), 12.6 Cr–Al (2.70 to 2.79 Å) and 12.6 Ti–Al (2.70 to 2.85 Å) bonds per nm², for the two new faces together."]}, "run_times": {"this_property": ["The learned potential PET-OMat, first guess at the structure, which DFT may not use (16 atoms): 6 s on 4 vCPUs (AMD EPYC).", "The learned potential PET-OMat, screening and relaxations of candidate slabs, 4 runs: from 23 s (at most 96 atoms, 1 face) to 2.3 min (at most 96 atoms, 11 faces) on 16 vCPUs (AMD EPYC), summing to 4.1 min.", "r²SCAN relaxation in a fixed cell, 4 runs (spin-polarised, cell with vacuum): from 21 s (16 atoms, 100 k-points, 5 steps) to 4.8 min (48 atoms, 30 k-points, 5 steps) on 16 vCPUs (Intel Xeon), summing to 8.6 min.", "r²SCAN single point, 7 runs (spin-polarised): from 9 s (16 atoms, 225 k-points, cell with vacuum) to 3.8 min (80 atoms, 30 k-points, cell with vacuum) on 16 vCPUs, summing to 8.1 min.", "Together these used 5.5 vCPU-hours.", "These runs were for 4 cuts of its faces together."]}}